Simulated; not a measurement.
{"formula": "HfTiRh2", "space_group": "P4/mmm", "property": "electric field gradients and quadrupole couplings", "method": {"name": "r²SCAN", "program": "dft", "known_error": "In our tests on 74 crystals, none a known magnet or with a U, 83 quadrupole couplings lay typically 10% from the measured ones, but small ones can be far off, and in four salts with nearly degenerate d orbitals Fe's Mössbauer splittings were mostly 1.6 to 3 times too large."}, "notes": ["The gradients are for atoms at rest. Vzz is the tensor's principal value of largest size. A coupling is the size of eQVzz/h, for the isotope's tabulated quadrupole moment Q (Stone, IAEA, INDC(NDS)-0833, 2021).", "Spin–orbit coupling is left out, which can move the gradients at and beside Hf. In our tests it moved some heavy elements' by next to nothing, and Bi's in Bi₂Se₃ by over half.", "The gradients are those of the magnetic state, whose order, uneven filling of the orbitals or slight distortion can give a site a gradient or an asymmetry that the structure's symmetry forbids. Where it makes a site's atoms differ, the largest is given. An NQR line leaves out the hyperfine field of that order, which would split it."], "caution": "Some of these results are doubtful; see the notes after them.", "values": {"sites": {"Hf": {"Vzz_1e21_V_per_m2": -3.85, "asymmetry": 0.0, "isotope": "177Hf", "quadrupole_coupling_size_MHz": 314, "highest_NQR_line_MHz": 67.3}, "Ti": {"Vzz_1e21_V_per_m2": -0.42, "asymmetry": 0.0, "Vzz_axis": "along c", "isotope": "49Ti", "quadrupole_coupling_size_MHz": 2.54, "highest_NQR_line_MHz": 0.543}, "Rh": {"Vzz_1e21_V_per_m2": -2.85, "asymmetry": 0.34}}}, "structure": {"cell": {"a": 4.307, "c": 3.447}, "sites": [["Hf", "1a", 0, 0, 0], ["Ti", "1c", 0.5, 0.5, 0], ["Rh", "2e", 0, 0.5, 0.5]], "relaxed_in": "r²SCAN", "starting_structure": "a calculated one from the Alexandria database"}, "ground_state": {"method": "r²SCAN", "program": "dft", "energy_above_hull_meV_per_atom": 82, "magnetic_order": "ferromagnetic", "kind_of_order_is_decided_in_this_method": false}, "notes_on_the_results": {"notes": ["At Hf and Rh, a coarser mesh of k-points may change the gradient by up to a quarter, or by 0.04 × 10²¹ V/m² where it is small.", "The remaining notes are on the crystal's structure and ground state.", "The magnetic order is undecided, since the lowest states are too close to rank with confidence. DFT often gives a metal weak moments that the real one lacks, so this one's may not be real."]}, "run_times": {"this_property": ["r²SCAN single point with electric field gradients, 2 runs (4 atoms, spin-polarised): 65 s (6,144 k-points) and 2.5 min (15,548 k-points) on 16 vCPUs (AMD EPYC)."]}}